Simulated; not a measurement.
{"property": "binding of a point defect to a dislocation", "host": "Si", "host_structure": "diamond-cubic", "dislocation": "perfect screw dislocation", "burgers_vector": "1/2⟨110⟩, 3.85 Å long", "line": "⟨110⟩", "form": "glide set, reconstructed with a double period, which in r²SCAN lies 0.08 eV/Å above the lowest form found", "defect": "interstitial Fe", "series": ["Interstitials at the perfect screw dislocation (glide set) in Si, by defect", "Interstitial Fe at the dislocations of Si, by dislocation", "Interstitial Fe at the perfect screw dislocation (glide set) in diamond-cubic elements, by host"], "definition": "The defect's energy in the perfect crystal less that at its best place found at the core, each over the same cell without it, so that a positive value means attraction. The defect is defined by the atoms added and removed, and may take any shape. The main value has the Fermi level at the middle of each method's own gap, and on each side the charge that HSE06 makes stable there, among those found. The cores' own bands keep their filling.", "cell": "A periodic cell of 576 atoms, 15.4 Å long along the line, has two straight dislocations of opposite sign. Each lies 19 Å from the nearest other, and the cell was strained to cancel its mean stress, except along the line. They were begun undissociated, and the cell is too small for widely split partials. One dislocation takes the defect.", "method": "Plane-wave PAW DFT in our DFT code, at 0 K, with no vibrations or spin–orbit coupling. Every run has a cutoff of 330 eV (the middle of its fade, and below the program's default for many elements) and Gaussian smearing of 0.01 eV. r²SCAN relaxed the structures, at its own lattice. The values in HSE06 and a dielectric-dependent r²SCAN hybrid (8.5% exact exchange, which is 1/ε∞ in r²SCAN) are single points on those. Each supercell's energy follows our DFT code's search for lower electronic states, magnetic ones included. The reference is a perfect supercell of 576 atoms with the same length along the line. Forces are under 0.02 eV/Å, at the k-point (¼, ¼, ¼). Charged cells have Kumagai and Oba's correction, with r²SCAN's static permittivity (a mean of 11.7), and the two cells are aligned by the potential at the atoms farthest from the cores. A charge counts only where our own test finds its carriers bound to the defect, and not spread through the cell or along a core. A carrier that only a hybrid's own relaxation would trap is missed.", "search": "At the core the learned potential PET-OMat made 96 relaxations, from unlike hollows and other places and from random leaps. At each charge of the main search another learned potential relaxed 76 starts. In 168 more in all, the interstitial had changed places with a near atom. DFT relaxed 19 structures: the lowest of those, and at other charges its own lowest. The perfect crystal was searched likewise, with 5 in DFT.", "known_errors": "This kind of calculation missed its small check against measurements. In Si, r²SCAN binds neutral O 44% and neutral B 90% more strongly than measured, and neutral Au 53% more weakly, though measurements average over sites. A weaker check of sites, mostly against images of nitride alloys, passed with 9 of 10: in eight cases in GaN, AlN and diamond (four from one experiment) r²SCAN puts the solute on the observed side of the core, as its size alone would, and in GaN it picks the dislocation that gathers more Al, but not the one that gathers more Mg. Binding energies in other hosts, and the charge levels, are unchecked. In 15 repeats, a cell with 1.8 times the atoms changed r²SCAN's binding by 0.025 eV (3%) on average, and by up to 0.08 eV (20%) for a charged dopant in GaAs. In 5, a longer line changed it by 0.016 eV (1%) on average. In 29 random cases, two searches from different seeds, one twice as wide and neither with exchanges of atoms, gave main values within 0.05 eV in 25. For a vacancy and an interstitial in SiC they differed by 0.6 and 0.7 eV (19 and 66%). In 6 cases the energy at some charge differed by over 0.1 eV, so the other charges and the levels are less sure. On 67 bindings in 14 semiconductors, r²SCAN in VASP differed by 0.024 eV (2%) on average, and at most by 0.18 eV (43%), for Cu in InP. That leaves out five in which VASP ended in another spin state, and those in which it gave no value. In 58 tests of r²SCAN, PBEsol and RPBE on small cells, these settings gave forces within 0.5% of those at 600 eV with the default cores.", "charge": {"at_the_core": 1, "in_the_perfect_crystal": 1}, "binding_energy_eV": {"r²SCAN": 0.23, "HSE06": 0.4, "dielectric-dependent r²SCAN hybrid": 0.32}, "agreement": "All find attraction. They span 0.17 eV, or 54% of their mean size.", "by_charge": {"+2": {"r²SCAN at the core": "leaves holes in a band", "r²SCAN in the perfect crystal": "leaves holes in a band"}, "+1": {"r²SCAN at the core": "6 Si at 2.45–2.78 Å, 3.0 μB, and metastable, as freeing carriers to a band gains 0.16 eV", "r²SCAN in the perfect crystal": "10 Si at 2.41–2.80 Å, 3.0 μB"}, "0": {"r²SCAN at the core": "6 Si at 2.25–2.31 Å, 2.0 μB", "r²SCAN in the perfect crystal": "10 Si at 2.39–2.73 Å, 2.0 μB", "binding_eV": {"r²SCAN": 0.54, "HSE06": 0.42}}, "−1": {"r²SCAN at the core": "6 Si at 2.25–2.31 Å, 3.0 μB, but not stable while the clean core is neutral, so the core itself may hold these carriers", "r²SCAN in the perfect crystal": "not calculated"}, "−2": {"r²SCAN at the core": "leaves electrons in a band", "r²SCAN in the perfect crystal": "not calculated"}}, "charge_levels": {"about": "Transitions between the charges that count, in eV above the perfect crystal's valence edge, so with no shallow, hydrogen-like ones. HSE06 has only the charges that r²SCAN makes stable in or near its gap, at the core or in the crystal. The core's are given only within the window in which the clean core stays neutral, as judged by the clean array's bands and by opening a bond to trap two carriers.", "r²SCAN": {"crystal's_gap": 0.77, "in_the_perfect_crystal": {"+1/0": 0.15}, "window": [0.21, 0.57], "at_the_core": "none found", "binding_eV_with_the_Fermi_level_at_the_window's_ends": [0.54, 0.54]}, "HSE06": {"crystal's_gap": 1.15, "in_the_perfect_crystal": {"+1/0": 0.75}, "window": [0.22, 0.95], "at_the_core": {"+1/0": 0.73}, "binding_eV_with_the_Fermi_level_at_the_window's_ends": [0.4, 0.44]}}, "by_place": {"about": "r²SCAN's binding at each unlike place that it relaxed, with the charge 0 there and in the perfect crystal. ", "columns": ["x from the core's middle (Å)", "y", "the clean site's volume (% over the crystal's)", "nearest atoms", "binding (eV)"], "rows": [[1.1, 1.5, 3.8, "6 Si at 2.25–2.31 Å", 0.54], [4.0, 1.8, 0.4, "9 Si at 2.30–2.84 Å", 0.17], [1.3, 0.0, 3.2, "6 Si at 2.41–2.62 Å", 0.09], [2.7, 5.0, 1.2, "10 Si at 2.32–2.82 Å", 0.09], [0.9, -0.6, 4.7, "6 Si at 2.39–2.86 Å", 0.0]]}, "structures_in_r²SCAN": {"about": "Of the main states. Atoms are given in Å from the guest, with z along the line, and at the core y normal to {111}. The crystal's nearest neighbours are 2.36 Å apart. An interstitial's clean site is the six nearest atoms of the clean cell. A Löwdin charge depends on its basis, and suits only a comparison of the two places.", "clean_core": {"period_ang": 7.7, "in_7.70_ang_of_line": {"rings_of_3_4_5_or_7_atoms": {"5": 4, "7": 8}, "atoms_without_their_four_usual_neighbours": {}}, "shortest_and_longest_bonds_ang": {"Si–Si": [2.29, 2.52]}, "least_and_greatest_bond_angle_deg": [92, 126]}, "at_the_core": {"ang_from_the_core's_middle": 1.0, "clean_site's_Voronoi_volume_percent_over_the_crystal's": 4.7, "electron's_potential_energy_at_the_clean_site_over_the_far_atoms'_eV": -0.14, "nearest_atoms": "6 Si at 2.45–2.78 Å", "host_atoms_that_moved_over_0.3_bonds": 0, "Lowdin_charge_e": 0.84, "moment_added_to_the_cell_muB": 3.0, "guest's_Hirshfeld_moment_muB": 2.82, "charge_correction_eV": 0.06, "atoms": ["Fe 0.00 0.00 0.00", "Si -1.60 1.15 1.45", "Si -1.61 1.12 -1.48", "Si -0.19 -2.11 1.61", "Si 1.92 0.92 -1.67", "Si -0.01 0.08 2.73", "Si -0.07 -0.01 -2.78", "Si 3.06 0.12 0.26", "Si 0.96 -2.92 -0.32", "Si 2.10 0.97 2.32", "Si -0.16 -2.31 -2.37", "Si -2.37 -2.91 0.99", "Si 3.20 -2.22 -0.04", "Si 1.90 3.25 -1.04", "Si -3.73 0.22 -1.56", "Si -1.49 3.46 1.51"]}, "in_the_perfect_crystal": {"nearest_atoms": "10 Si at 2.41–2.80 Å", "host_atoms_that_moved_over_0.3_bonds": 0, "Lowdin_charge_e": 0.77, "moment_added_to_the_cell_muB": 3.0, "guest's_Hirshfeld_moment_muB": 2.46, "charge_correction_eV": 0.06, "atoms": ["Fe 0.00 0.00 0.00", "Si -0.09 -2.41 0.00", "Si -1.21 0.78 -1.94", "Si -1.20 0.78 1.95", "Si 2.29 0.83 0.00", "Si 2.18 -1.55 0.00", "Si 1.08 1.57 -1.91", "Si 1.08 1.57 1.91", "Si -1.19 -1.60 -1.95", "Si -1.19 -1.60 1.95", "Si -2.31 1.58 0.00"]}}, "run_times": ["r²SCAN relaxation of the host alone in the dipole's cell, with a search for lower electronic states, in our DFT code (576 atoms): 301 s on 32 vCPUs (AMD EPYC).", "a search of a defect's sites and shapes, with the learned potential PET-OMat, 2 runs (576 atoms): 214 to 270 s each on 16 vCPUs (AMD EPYC).", "r²SCAN relaxation of the defect in the dipole's cell, with a search for lower electronic states, in our DFT code, 13 runs (577 atoms): 695 to 4,350 s each on 32 vCPUs (AMD EPYC, Intel Xeon).", "relaxations with a learned potential, and not DFT, 14 runs (577 atoms): 6 to 21 s each on one shared H100.", "r²SCAN relaxation of the defect in the dipole's cell, with a search for lower electronic states, in our DFT code, 6 runs (577 atoms): 53 to 105 s each on one H100.", "HSE06 single point of the defect in the dipole's cell, with a search for lower electronic states, in our DFT code, 3 runs (577 atoms): 121 to 151 s each on one H100.", "HSE06 single point of the host alone in the dipole's cell, with a search for lower electronic states, in our DFT code (576 atoms): 44 s on one H200.", "r²SCAN relaxation of carriers that the clean core traps, in the dipole's cell, with a search for lower electronic states, in our DFT code, 2 runs (576 atoms): 362 to 719 s each on 32 vCPUs (AMD EPYC).", "dielectric-dependent r²SCAN hybrid single point of the defect in the dipole's cell, with a search for lower electronic states, in our DFT code (577 atoms): 135 s on one H100.", "dielectric-dependent r²SCAN hybrid single point of the host alone in the dipole's cell, with a search for lower electronic states, in our DFT code (576 atoms): 59 s on one H200.", "r²SCAN relaxation of the host alone in the perfect supercell, with a search for lower electronic states, in our DFT code (576 atoms): 321 s on 32 vCPUs (AMD EPYC).", "r²SCAN relaxation of the defect in the perfect supercell, with a search for lower electronic states, in our DFT code, 5 runs (577 atoms): 716 to 1,216 s each on 32 vCPUs (AMD EPYC, Intel Xeon).", "HSE06 single point of the defect in the perfect supercell, with a search for lower electronic states, in our DFT code, 2 runs (577 atoms): 63 to 144 s each on one H200.", "HSE06 single point of the host alone in the perfect supercell, with a search for lower electronic states, in our DFT code (576 atoms): 47 s on one H100.", "dielectric-dependent r²SCAN hybrid single point of the defect in the perfect supercell, with a search for lower electronic states, in our DFT code (577 atoms): 138 s on one H200.", "dielectric-dependent r²SCAN hybrid single point of the host alone in the perfect supercell, with a search for lower electronic states, in our DFT code (576 atoms): 56 s on one H200."]}